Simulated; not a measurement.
{"formula": "PrAuSb2", "space_group": "P4/nmm", "property": "Mössbauer parameters", "of": {"nucleus": "197Au"}, "method": {"name": "r²SCAN+rVV10", "program": "our DFT code", "known_error": "Those of linear gold(I) were 11 to 38% too small, and those of square-planar gold(III) up to 1.9 mm/s off, most of all where the measured one is near zero."}, "notes": ["Spin–orbit coupling is left out, which can move the gradients at and beside Au and Sb. In our tests it moved some heavy elements' by next to nothing, and Bi's in Bi₂Se₃ by over half.", "The remaining notes are on the crystal's structure and ground state.", "Pr is calculated as trivalent, with its 4f electrons held in the core, so their moment and levels are left out. Its PAW file is pslibrary's, regenerated with an added f projector that was set by agreement with VASP.", "The ground state's values with spin–orbit coupling are our DFT code's without it, plus the changes that VASP finds in r²SCAN, since our DFT code can't add it with our PAW files that hold 4f electrons in the core."], "values": {"sites": {"Au": {"isomer_shift_mm_per_s": null, "quadrupole_splitting_mm_per_s": -0.25, "Vzz_1e21_V_per_m2": -2.32, "asymmetry": 0, "Vzz_axis": "along c"}}}, "structure": {"origin_choice": 2, "cell": {"a": 4.403, "c": 10.494}, "sites": [["Pr", "2c", 0.25, 0.25, 0.2564], ["Au", "2a", 0.75, 0.25, 0], ["Sb", "2b", 0.75, 0.25, 0.5], ["Sb", "2c", 0.25, 0.25, 0.8286]], "relaxed_in": "r²SCAN+rVV10", "starting_structure": "a calculated one from the Materials Project"}, "ground_state": {"method": "r²SCAN+rVV10", "program": "our DFT code", "energy_above_hull_meV_per_atom": 31, "magnetic_order_without_4f_moments": "none"}, "notes_on_the_results": {"notes": ["The parameters are for atoms at rest. Velocities are for the γ ray of 77.3 keV. The splitting has the sign of eQVzz, for the ground level's tabulated quadrupole moment Q of +547 mb (Stone, IAEA, INDC(NDS)-0833, 2021).", "At Au the isomer shift comes out as +0.33 mm/s.", "By Löwdin's projections in our DFT code, Au's d orbitals hold 9.71 electrons, and dxy + dx²−y² − (dxz + dyz)/2 − dz² is +0.04, with z along the axis of Vzz. These counts move charge from anions to cations, so they compare only between sites with like neighbours, and to about 0.03 electron. A positive imbalance makes Vzz more positive, but uneven p orbitals, which aren't counted, often outweigh it.", "The isomer shift is against a source in Pt, from the density at the nucleus by a straight line that is fitted to the measured shifts of 12 sites. It misses those by nearly a fifth of their range, so the shift isn't given as a value. Any hyperfine field from the 4f moments of Pr is left out."]}, "run_times": {"this_property": ["Our DFT code, r²SCAN+rVV10 single point with electric field gradients (8 atoms, 1,960 k-points): 2.0 min on 4 vCPUs (Intel Xeon).", "Our DFT code, r²SCAN+rVV10 single point with electric field gradients on a coarser k-mesh as a check (8 atoms, 968 k-points): 64 s on 4 vCPUs (Intel Xeon).", "Our DFT code, r²SCAN+rVV10 single point (8 atoms, 432 k-points): 26 s on 4 vCPUs (AMD EPYC).", "Together these used 14 vCPU-minutes."]}}